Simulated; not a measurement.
{"material": "amorphous SiO₂/largely crystalline HfO₂ with an oxide layer of 75% Lu and 25% Sr", "family": "dipole layers between amorphous silica and largely crystalline hafnia", "design": {"dopant": "Lu", "codopant": "Sr", "share": 25}, "added_cations_1e14_per_cm2": {"Lu": 5.44, "Sr": 1.81}, "method": "Learned potentials made this structure. NEP89 quenched the two films, and PET-MAD relaxed them, and then, with every mass set to 25 u, melted the middle of the stack at 5000 K, held it at 3200 K for 4.5 ps, cooled it to 1400 K in 9 ps and then to 100 K, and relaxed it. r²SCAN at 500 eV (PAW, Γ point, dipole correction) then relaxed it for up to 12 steps, towards 0.12 eV/Å. Atoms tagged 0 stayed where the potentials put them, and those tagged 2 moved as one body. The undoped stacks' and crystalline oxides' values were calculated beforehand in the DFT code, with the same PAW files. A threshold shift is the vacuum step of a blank, which is the same stack with a layer of HfO₂, less this stack's.", "check_against_measurements": "This method missed its check: for six elements, differences between mean shifts were 0.32 V off, where 0.25 was allowed and predicting no change gives 0.44. That supports a large change's direction, and not its size. The other quantities are unchecked. No measured shift was compared for Lu. Measured with Sr alone, in other stacks: the most negative of five caps of unknown dose (Kirsch et al., Applied Physics Letters, 2008), whose shifts were 0.25 to 0.6 V in size (Sivasubramani et al., VLSI Symposium 2007).", "limits": "There is no silicon channel, gate metal or fixed charge, and the layer was put at the interface by hand. The potentials have no explicit long-range electrostatics. PET-MAD's energies favour large dipoles more than r²SCAN's do, so it probably exaggerates differences between layers. The slab's free faces can set its gap. The melt's height is fixed by an assumed volume for each oxide, which the added thickness mostly repeats.", "note": "This is one small glass. Its step scatters from glass to glass by 0.6 to 1.2 V, depending on the layer, so only the mean of many is a prediction. A state's shares are as the DFT code divides it among the atoms, and another division would give other shares.", "zero_of_the_shifts": "The blank only adds HfO₂ to HfO₂, which should shift nothing, yet its vacuum step lies 0.26 ± 0.05 V from that of the stack with no layer, for an unknown cause. So the zero of these shifts is unsure by about that much, and those from the blank were mostly more negative than the measured ones.", "threshold_shift_of_all_cells_V": {"mean": -0.418, "standard_error": 0.079, "cells": 126, "mean_from_the_stack_with_no_layer": -0.154}, "r2SCAN": {"vacuum_step_hafnia_less_silica_eV": -0.217, "slab_gap_eV": 3.608, "highest_filled_state_shares": {"O": 0.83, "Si": 0.01, "Hf": 0.02, "Lu": 0.14, "Sr": 0.0}, "lowest_empty_state_shares": {"O": 0.58, "Si": 0.41, "Hf": 0.0, "Lu": 0.01, "Sr": 0.0}, "threshold_shift_V": -1.049, "largest_force_left_eV_per_angstrom": 1.705, "dopants": {"Lu": {"effective_coordination_number": 5.52, "oxygen_bond_angstrom": 2.206, "share_of_its_oxygens_on_Si": 0.39, "share_of_its_oxygens_on_Hf": 0.74}, "Sr": {"effective_coordination_number": 5.42, "oxygen_bond_angstrom": 2.588, "share_of_its_oxygens_on_Si": 0.64, "share_of_its_oxygens_on_Hf": 0.64}}, "Si_O_Si_bridges": 39, "oxygens_on_one_Si": 18, "O_O_bonds": 0}, "structure_from_the_learned_potentials": {"cell_angstrom": [10.5, 10.5, 29.0], "elements": "O O Si O O O O O O Si Si O Si Si Si O O O Si O O O Si O O O Si Si O O Si O O O Si O Si O O Si O O O O O Si O Si O Si Si O O Si Si Si O O O O O Si O O O O Si Si O O O O Hf O O Hf Hf O O Hf O O O Hf O O O O O O O O O Hf O O O Hf Hf O O Hf O Hf O O Hf O Hf O Hf O O O Hf O Hf Hf O O O O O Hf Hf O Hf Hf Hf Hf O O O O O O Hf O O O O Hf O O O O O O O O O O Lu O Sr Lu Lu Lu O Lu Lu O Sr", "tags": "0111101110000010111110111110000101101110001000100110001101101110110101012112212111112221121122221122211112222121211112222211211211111122112222221111111111111111111", "positions_angstrom": [[4.499, 5.243, 8.037], [1.812, 2.023, 9.676], [5.35, 3.876, 12.724], [7.928, 6.68, 10.948], [1.159, 8.838, 13.726], [5.368, 9.921, 7.866], [5.405, 2.709, 11.593], [10.297, 2.176, 11.977], [6.251, 4.863, 10.062], [0.792, 3.009, 8.687], [7.914, 2.068, 6.413], [8.447, 5.785, 8.546], [2.76, 0.124, 5.672], [0.438, 2.083, 5.902], [7.838, 7.07, 9.378], [2.792, 8.955, 5.259], [9.315, 4.276, 15.992], [8.855, 8.398, 9.183], [8.616, 7.523, 14.763], [2.006, 4.493, 10.917], [0.57, 10.057, 9.616], [0.823, 3.657, 5.518], [1.133, 7.24, 13.728], [5.914, 0.878, 9.874], [6.22, 7.186, 9.035], [7.926, 1.764, 11.058], [2.954, 5.596, 11.581], [3.788, 9.513, 8.06], [1.086, 4.467, 7.968], [6.609, 2.054, 5.408], [2.963, 7.455, 6.09], [4.362, 8.598, 13.692], [4.731, 3.863, 5.782], [3.939, 4.724, 12.633], [5.173, 5.91, 9.395], [4.02, 1.155, 5.254], [1.767, 2.631, 14.81], [7.903, 8.808, 14.062], [6.486, 5.065, 12.599], [8.201, 5.135, 7.089], [9.337, 1.757, 5.66], [6.716, 5.608, 6.52], [8.613, 4.218, 11.38], [8.079, 3.522, 7.117], [2.84, 0.066, 7.292], [6.01, 0.874, 8.282], [5.898, 3.16, 14.061], [5.057, 2.26, 5.94], [9.622, 5.495, 6.319], [9.198, 2.763, 10.982], [6.359, 1.361, 11.372], [3.342, 8.028, 7.567], [1.396, 0.926, 5.212], [5.08, 5.308, 6.507], [1.991, 0.377, 10.075], [7.664, 1.025, 16.666], [7.493, 1.018, 7.603], [2.271, 0.582, 11.662], [6.21, 0.331, 12.573], [1.676, 6.366, 6.107], [3.993, 6.272, 10.468], [7.353, 5.188, 11.251], [9.903, 3.024, 9.518], [4.261, 6.503, 5.709], [3.207, 9.911, 9.56], [3.266, 2.646, 14.158], [0.707, 5.04, 6.456], [9.762, 9.313, 10.18], [0.707, 1.94, 7.484], [2.007, 6.656, 12.425], [5.08, 1.998, 7.553], [9.4, 9.445, 11.648], [9.119, 4.715, 22.249], [5.657, 10.205, 20.142], [7.88, 7.972, 18.663], [3.868, 2.128, 23.354], [7.368, 2.129, 23.356], [5.832, 8.607, 16.104], [5.616, 6.077, 23.729], [5.894, 9.614, 14.389], [2.033, 4.876, 20.068], [0.23, 7.852, 18.48], [7.558, 2.546, 17.25], [0.57, 5.046, 15.695], [0.364, 8.851, 21.973], [9.12, 3.272, 23.778], [3.867, 8.85, 21.97], [5.539, 7.428, 19.639], [7.315, 5.118, 18.006], [3.871, 6.129, 21.771], [0.682, 5.178, 17.801], [3.749, 10.178, 18.2], [7.362, 8.849, 21.971], [9.112, 9.963, 22.256], [7.365, 6.13, 21.771], [9.113, 0.829, 23.728], [1.845, 3.464, 16.216], [0.539, 6.245, 19.632], [5.615, 9.967, 22.259], [7.372, 3.6, 21.963], [2.116, 3.27, 23.772], [0.332, 1.12, 19.609], [0.955, 3.802, 13.985], [4.726, 2.211, 15.55], [9.193, 5.321, 19.969], [0.368, 6.131, 21.769], [5.62, 4.717, 22.247], [5.616, 0.832, 23.735], [0.364, 7.374, 23.359], [9.143, 10.236, 20.011], [3.866, 7.375, 23.359], [5.726, 2.179, 19.605], [9.111, 8.518, 23.783], [3.731, 4.973, 18.163], [9.269, 9.149, 17.771], [3.57, 7.646, 17.907], [7.262, 6.334, 19.606], [0.366, 2.127, 23.353], [2.115, 6.075, 23.725], [3.87, 3.599, 21.961], [2.116, 0.828, 23.726], [0.363, 0.88, 21.77], [10.03, 6.753, 14.002], [7.398, 1.033, 19.765], [7.362, 7.374, 23.36], [3.95, 2.327, 17.57], [2.217, 3.556, 18.317], [2.115, 9.962, 22.254], [4.002, 1.043, 19.599], [3.852, 6.351, 19.606], [2.078, 10.207, 20.184], [8.945, 2.292, 19.748], [7.273, 0.024, 17.943], [2.171, 7.473, 20.052], [3.873, 0.88, 21.772], [2.115, 8.518, 23.782], [2.095, 8.948, 18.619], [5.317, 4.205, 16.171], [7.363, 0.88, 21.772], [0.368, 3.6, 21.959], [5.613, 8.521, 23.788], [2.119, 4.714, 22.247], [9.116, 6.077, 23.727], [5.618, 3.274, 23.774], [1.834, 6.542, 15.044], [5.6, 4.996, 20.131], [0.551, 10.288, 18.078], [1.263, 1.152, 14.503], [0.409, 2.585, 18.224], [2.315, 2.173, 19.77], [7.523, 6.363, 14.935], [6.527, 0.999, 15.519], [1.792, 2.773, 12.043], [9.044, 0.343, 16.256], [4.322, 6.735, 15.634], [9.165, 3.821, 18.203], [7.264, 4.421, 15.424], [2.832, 10.109, 13.569], [9.327, 8.033, 16.135], [5.566, 3.839, 18.272], [5.567, 8.953, 18.166], [4.223, 0.355, 14.969], [9.661, 0.096, 13.752]]}, "structure_after_r2SCAN": {"cell_angstrom": [10.5, 10.5, 29.0], "elements": "O O Si O O O O O O Si Si O Si Si Si O O O Si O O O Si O O O Si Si O O Si O O O Si O Si O O Si O O O O O Si O Si O Si Si O O Si Si Si O O O O O Si O O O O Si Si O O O O Hf O O Hf Hf O O Hf O O O Hf O O O O O O O O O Hf O O O Hf Hf O O Hf O Hf O O Hf O Hf O Hf O O O Hf O Hf Hf O O O O O Hf Hf O Hf Hf Hf Hf O O O O O O Hf O O O O Hf O O O O O O O O O O Lu O Sr Lu Lu Lu O Lu Lu O Sr", "tags": "0111101110000010111110111110000101101110001000100110001101101110110101012112212111112221121122221122211112222121211112222211211211111122112222221111111111111111111", "positions_angstrom": [[4.499, 5.243, 8.037], [1.864, 2.04, 9.611], [5.428, 3.769, 13.022], [7.845, 6.733, 10.978], [1.922, 9.106, 13.68], [5.368, 9.921, 7.866], [5.424, 2.767, 11.703], [10.289, 2.377, 12.135], [6.258, 4.88, 10.105], [0.792, 3.009, 8.687], [7.914, 2.068, 6.413], [8.447, 5.785, 8.546], [2.76, 0.124, 5.672], [0.438, 2.083, 5.902], [7.852, 7.068, 9.393], [2.792, 8.955, 5.259], [10.051, 4.395, 15.799], [8.874, 8.39, 9.209], [9.182, 7.709, 14.6], [2.264, 4.518, 10.965], [0.628, 10.035, 9.434], [0.823, 3.657, 5.518], [1.656, 7.533, 13.63], [5.932, 0.982, 9.855], [6.265, 7.19, 8.947], [7.934, 1.821, 11.142], [3.197, 5.666, 11.585], [3.788, 9.513, 8.06], [1.086, 4.467, 7.968], [6.609, 2.054, 5.408], [2.963, 7.455, 6.09], [4.915, 8.603, 13.674], [4.731, 3.863, 5.782], [4.193, 4.942, 12.646], [5.232, 5.928, 9.364], [4.02, 1.155, 5.254], [2.735, 2.988, 14.518], [8.41, 9.004, 13.982], [6.591, 5.002, 12.745], [8.201, 5.135, 7.089], [9.337, 1.757, 5.66], [6.716, 5.608, 6.52], [8.644, 4.321, 11.318], [8.079, 3.522, 7.117], [2.84, 0.066, 7.292], [6.01, 0.874, 8.282], [6.65, 2.976, 13.937], [5.057, 2.26, 5.94], [9.622, 5.495, 6.319], [9.187, 2.837, 11.061], [6.347, 1.452, 11.359], [3.342, 8.028, 7.567], [1.396, 0.926, 5.212], [5.08, 5.308, 6.507], [1.996, 0.375, 9.979], [8.468, 1.016, 16.49], [7.493, 1.018, 7.603], [2.196, 0.56, 11.562], [5.998, 0.28, 12.402], [1.676, 6.366, 6.107], [4.097, 6.385, 10.406], [7.311, 5.225, 11.332], [9.953, 2.965, 9.597], [4.261, 6.503, 5.709], [3.258, 9.919, 9.557], [4.319, 3.1, 14.118], [0.707, 5.04, 6.456], [9.818, 9.369, 10.091], [0.707, 1.94, 7.484], [2.34, 6.849, 12.309], [5.08, 1.998, 7.553], [9.544, 9.72, 11.529], [9.937, 4.73, 22.111], [6.471, 10.208, 19.995], [8.683, 8.0, 18.57], [4.686, 2.144, 23.216], [8.186, 2.144, 23.218], [6.438, 8.601, 15.986], [6.435, 6.093, 23.592], [6.454, 9.632, 14.352], [2.838, 4.891, 19.93], [1.019, 7.846, 18.314], [8.273, 2.564, 16.978], [1.319, 5.115, 15.649], [1.182, 8.867, 21.835], [9.938, 3.288, 23.64], [4.685, 8.866, 21.832], [6.336, 7.424, 19.519], [8.129, 5.148, 17.89], [4.69, 6.144, 21.633], [1.468, 5.169, 17.696], [4.565, 10.184, 18.075], [8.18, 8.865, 21.834], [9.93, 9.979, 22.118], [8.184, 6.146, 21.633], [9.931, 0.844, 23.591], [2.706, 3.538, 16.023], [1.341, 6.258, 19.509], [6.433, 9.982, 22.121], [8.19, 3.616, 21.825], [2.935, 3.286, 23.634], [1.145, 1.136, 19.462], [1.774, 4.085, 13.829], [5.615, 2.163, 15.562], [10.003, 5.312, 19.835], [1.186, 6.147, 21.632], [6.438, 4.732, 22.11], [6.434, 0.848, 23.597], [1.182, 7.389, 23.221], [9.967, 10.239, 19.871], [4.684, 7.39, 23.221], [6.562, 2.181, 19.456], [9.93, 8.534, 23.646], [4.531, 4.975, 18.038], [10.062, 9.157, 17.671], [4.355, 7.642, 17.778], [8.075, 6.34, 19.484], [1.184, 2.143, 23.215], [2.934, 6.09, 23.588], [4.688, 3.614, 21.823], [2.934, 0.844, 23.588], [1.182, 0.896, 21.632], [10.543, 7.269, 13.675], [8.202, 1.012, 19.644], [8.18, 7.39, 23.222], [4.771, 2.338, 17.511], [3.027, 3.56, 18.188], [2.934, 9.978, 22.116], [4.819, 1.064, 19.463], [4.645, 6.357, 19.474], [2.882, 10.224, 20.037], [9.716, 2.293, 19.54], [8.12, 0.02, 17.783], [2.963, 7.493, 19.916], [4.692, 0.896, 21.634], [2.934, 8.533, 23.644], [2.89, 8.958, 18.485], [6.122, 4.25, 16.034], [8.181, 0.896, 21.635], [1.186, 3.616, 21.821], [6.431, 8.537, 23.65], [2.938, 4.73, 22.11], [9.934, 6.092, 23.59], [6.436, 3.29, 23.636], [2.264, 6.754, 14.952], [6.41, 5.004, 20.0], [1.35, 10.304, 17.935], [2.229, 1.597, 13.898], [1.221, 2.608, 18.069], [3.122, 2.192, 19.645], [8.196, 6.457, 14.724], [7.246, 0.86, 15.421], [1.84, 2.781, 11.934], [9.875, 0.426, 16.063], [4.941, 6.75, 15.41], [9.93, 3.834, 18.027], [7.978, 4.448, 15.095], [3.67, 10.268, 13.214], [9.917, 8.132, 15.992], [6.397, 3.876, 18.142], [6.357, 8.935, 18.07], [4.766, 0.515, 14.914], [10.353, 0.148, 13.582]]}, "run_times": ["melt and quench of 2 cells with the learned potential PET-MAD, 64 runs (163 atoms): 2,035 to 5,457 s each on 4 vCPUs (AMD EPYC, Intel Xeon).", "r²SCAN relaxation, 127 runs (163 atoms): 138 to 1,285 s each on 16 vCPUs (AMD EPYC, Intel Xeon).", "HSE06 single point, 4 runs (163 atoms): 678 to 1,212 s each on 16 vCPUs (Intel Xeon)."]}